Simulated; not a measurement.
{"formula": "Zr2CuGa2", "space_group": "P4/mbm", "property": "relaxed structure and formation energy", "method": {"name": "r²SCAN", "program": "dft", "known_error": "On alloys and other crystals with few anions or none in our tests, it missed measured formation enthalpies by 0.05 eV per atom and volumes by 1.5% on average. Its competing phases and elements may have used any of our builds. Put on one zero, their energies agreed within 0.13 meV per atom in nine of ten, but about one magnetic run in fifty ended in another state."}, "notes": ["A learned potential took the relaxation's first steps, and DFT finished it. No distortion of lower symmetry was looked for, except any that an order of spins or orbitals brings, so the crystal may be unstable against one.", "The hull is built from a list of measured and predicted phases of these elements, in the same method. Most of those were relaxed by a learned potential and then loosely by DFT, which in a few left the potential's cell as it was.", "In our tests the cohesive energies of 22 transition metals missed by 0.4 eV per atom on average, and a compound carries its elements' errors in proportion.", "The states at the Fermi level are averaged over about 0.1 eV.", "The formation energy is relative to ω-Zr (lower in r²SCAN than its usual form), fcc Cu and α-Ga."], "values": {"formation_energy_eV_per_atom": -0.527, "energy_above_hull_meV_per_atom": 70, "cohesive_energy_eV_per_atom": 4.72, "band_gap_eV": 0.0, "states_at_fermi_level_per_eV_per_atom": 0.39, "unenhanced_sommerfeld_coefficient_mJ_per_K2_per_mol_of_atoms": 0.93, "density_g_per_cm3": 7.28, "volume_Å3_per_atom": 17.59, "magnetic_order": "none", "dimensions_of_bonding": 3, "is_polar": false, "nearest_neighbours_Å": {"Cu–Ga": 2.5, "Zr–Ga": 2.75}, "neighbours": {"Zr": "6 Ga (2 at 2.75 and 4 at 2.90 Å), 5 Zr (1 at 3.07 and 4 at 3.40 Å) and 4 Cu at 3.20 Å", "Cu": "4 Ga at 2.50 Å and 8 Zr at 3.20 Å [cuboctahedron]", "Ga": "2 Cu at 2.50 Å, 1 Ga at 2.53 Å and 6 Zr (2 at 2.75 and 4 at 2.90 Å)"}, "lowest_mixture_of_other_formulas": [{"formula": "ZrCuGa", "space_group": "P-6m2", "share_of_atoms": 0.6, "formation_energy_eV_per_atom": -0.512, "structure_is_by_analogy": true}, {"formula": "ZrGa", "space_group": "I4_1/amd", "share_of_atoms": 0.4, "formation_energy_eV_per_atom": -0.724, "structure_is_from": "the Materials Project"}], "energy_above_that_mixture_meV_per_atom": 70}, "structure": {"cell": {"a": 6.453, "c": 4.223}, "sites": [["Zr", "4g", 0.1682, 0.6682, 0], ["Cu", "2b", 0, 0, 0.5], ["Ga", "4h", 0.3615, 0.8615, 0.5]], "relaxed_in": "r²SCAN", "before_relaxation": {"source": "a calculated one from the Alexandria database", "space_group": "P4/mbm", "cell": {"a": 6.506, "c": 4.243}, "sites": [["Zr", "4g", 0.1682, 0.6682, 0], ["Cu", "2b", 0, 0, 0.5], ["Ga", "4h", 0.3613, 0.8613, 0.5]]}}, "notes_on_the_results": {"notes": ["Another structure of this formula, one from Alexandria in space group C2/m, lies 64 meV per atom below the crystal. That structure has a formation energy of −0.590 eV per atom and 17.5 Å³ per atom, and is listed with 10 atoms in its primitive cell. On its own mesh of k-points, that structure's gap is zero in r²SCAN.", "No lower state came from starting with parallel spins."]}, "run_times": {"relaxation_and_ground_state": ["The learned potential PET-MAD, first guess at the structure, which DFT may not use (10 atoms): 14 s on 4 vCPUs (AMD EPYC).", "r²SCAN single point, 5 runs (10 atoms): from 5 s (180 k-points, light settings) to 24 s (180 k-points, spin-polarised, light settings) on 4 vCPUs, summing to 77 s.", "r²SCAN relaxation (10 atoms, 192 k-points, 5 steps): 33 s on 4 vCPUs (Intel Xeon).", "r²SCAN single point with band energies (10 atoms, 250 k-points, bands at 138 k-points): 17 s on 16 vCPUs (Intel Xeon).", "Together these used 13 vCPU-minutes."]}}